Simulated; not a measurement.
{"formula": "YHfPd6", "space_group": "P4/mmm", "property": "electric field gradients and quadrupole couplings", "method": {"name": "r²SCAN", "program": "our DFT code", "known_error": "In our tests on 74 crystals, 83 quadrupole couplings of various elements lay typically 10% from the measured ones, and within 25% four times in five, though small ones can be far off."}, "notes": ["The gradients are for atoms at rest. Vzz is the tensor's principal value of largest size. A coupling is the size of eQVzz/h, for the isotope's tabulated quadrupole moment Q (Stone, IAEA, INDC(NDS)-0833, 2021). A site's number counts its element's sites in the structure's order.", "Spin–orbit coupling is left out, which can move the gradients at and beside Hf. In our tests it moved some heavy elements' by next to nothing, and Bi's in Bi₂Se₃ by over half."], "caution": "Some of these results are doubtful; see the notes after them.", "structure": {"cell": {"a": 4.034, "c": 8.082}, "sites": [["Y", "1a", 0, 0, 0], ["Hf", "1b", 0, 0, 0.5], ["Pd", "1c", 0.5, 0.5, 0], ["Pd", "1d", 0.5, 0.5, 0.5], ["Pd", "4i", 0, 0.5, 0.2612]], "relaxed_in": "r²SCAN", "starting_structure": "a calculated one, made by putting other elements into a structure from the Materials Project or the Crystallography Open Database and relaxing it with the learned potential PET-OMat"}, "values": {"sites": {"Y": {"Vzz_1e21_V_per_m2": 0.65, "asymmetry": 0.0}, "Hf": {"Vzz_1e21_V_per_m2": -1.91, "asymmetry": 0.0, "Vzz_axis": "along c", "isotope": "177Hf", "quadrupole_coupling_size_MHz": 156, "highest_NQR_line_MHz": 33.4}, "Pd1": {"Vzz_1e21_V_per_m2": -11.1, "asymmetry": 0.0, "isotope": "105Pd", "quadrupole_coupling_size_MHz": 178, "highest_NQR_line_MHz": 53.4}, "Pd2": {"Vzz_1e21_V_per_m2": -8.89, "asymmetry": 0.0, "isotope": "105Pd", "quadrupole_coupling_size_MHz": 142, "highest_NQR_line_MHz": 42.6}, "Pd3": {"Vzz_1e21_V_per_m2": -10.2, "asymmetry": 0.02, "isotope": "105Pd", "quadrupole_coupling_size_MHz": 162, "highest_NQR_line_MHz": 48.7}}}, "ground_state": {"method": "r²SCAN", "program": "our DFT code", "energy_above_hull_meV_per_atom": 0, "magnetic_order": "none"}, "notes_on_the_results": {"notes": ["At Hf, a coarser mesh of k-points changes the gradient by 6%.", "The gradient at Pd1, Pd2 and Pd3 is what is left of large parts that cancel. In our repeats of gradients over 0.3 × 10²¹ V/m² that passed our other checks, our DFT code's and VASP's sizes differed by over a quarter at 3 of 36 sites of Pd and 12 of 55 of Pt.", "At Y, Pd1, Pd2 and Pd3, a coarser mesh of k-points may change the gradient by up to a quarter, or by 0.04 × 10²¹ V/m² where it is small."]}, "run_times": {"this_property": ["Our DFT code, r²SCAN single point with electric field gradients (8 atoms, 2,800 k-points): 18 s on 16 vCPUs (AMD EPYC).", "Our DFT code, r²SCAN single point with electric field gradients (8 atoms, 1,440 k-points): 35 s on 4 vCPUs (AMD EPYC).", "Together these used 7.1 vCPU-minutes."]}}